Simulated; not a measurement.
{"formula": "CoCrTe4", "space_group": "P2/m", "property": "relaxed structure and formation energy", "method": {"name": "r²SCAN+rVV10", "program": "dft", "known_error": "On layered crystals in our tests, it missed measured formation enthalpies by 0.08 eV per atom and volumes by 1.9% on average. Its competing phases and elements may have used any of our builds. Put on one zero, their energies agreed within 0.13 meV per atom in nine of ten, but about one magnetic run in fifty ended in another state."}, "notes": ["A learned potential took the relaxation's first steps, and DFT finished it. No distortion of lower symmetry was looked for, except any that an order of spins or orbitals brings, so the crystal may be unstable against one.", "The values with spin–orbit coupling rest on a further run, with no atom moved and the spins started along c. All the others leave it out.", "The hull is built from a list of measured and predicted phases of these elements, in the same method. Most of those were relaxed by a learned potential and then loosely by DFT, which in a few left the potential's cell as it was.", "In our tests the cohesive energies of 22 transition metals missed by 0.4 eV per atom on average, and a compound carries its elements' errors in proportion.", "The states at the Fermi level are averaged over about 0.1 eV.", "A label such as Te1 counts that element's sites, in the structure's order.", "Our list of phases has no other structure of this formula, so none was compared.", "r²SCAN+rVV10 can give a metal moments that are too large, or that the real one lacks, and can choose the wrong order."], "values": {"formation_energy_eV_per_atom": -0.234, "energy_above_hull_meV_per_atom": 54, "cohesive_energy_eV_per_atom": 3.36, "band_gap_eV": 0.0, "states_at_fermi_level_per_eV_per_atom": 0.5, "unenhanced_sommerfeld_coefficient_mJ_per_K2_per_mol_of_atoms": 1.19, "density_g_per_cm3": 7.09, "volume_Å3_per_atom": 24.26, "magnetic_order": "antiferromagnetic", "kind_of_order_is_decided_in_this_method": true, "net_moment_μB_per_formula_unit": 0.0, "formation_energy_with_spin_orbit_eV_per_atom": -0.237, "band_gap_with_spin_orbit_eV": 0.0, "states_at_fermi_level_with_spin_orbit_per_eV_per_atom": 0.5, "dimensions_of_bonding": 2, "is_polar": false, "nearest_neighbours_Å": {"Co–Te": 2.55, "Cr–Te": 2.68}, "neighbours": {"Co": "6 Te (4 at 2.55 and 2 at 2.58 Å) [CoTe₆ octahedron, angles 84 to 96°]", "Cr": "6 Te (2 at 2.68 and 4 at 2.69 Å) [CrTe₆ octahedron, angles 84 to 96°]", "Te1": "1 Co at 2.58 Å and 2 Cr at 2.69 Å", "Te2": "2 Co at 2.55 Å and 1 Cr at 2.68 Å"}, "shortest_distances_of_other_pairs_Å": {"Co–Co": 3.8, "Cr–Cr": 3.8, "Co–Cr": 3.82}, "lowest_mixture_of_other_formulas": [{"formula": "CoTe2", "space_group": "Pnnm", "share_of_atoms": 0.5, "formation_energy_eV_per_atom": -0.192, "structure_is_from": "the Materials Project"}, {"formula": "Cr5Te8", "space_group": "C2/m", "share_of_atoms": 0.433, "formation_energy_eV_per_atom": -0.442, "structure_is_from": "the Materials Project"}, {"formula": "Te", "share_of_atoms": 0.067}], "energy_above_that_mixture_meV_per_atom": 54}, "structure": {"cell": {"a": 5.787, "b": 3.796, "c": 6.627, "beta": 89.29}, "sites": [["Co", "1a", 0, 0, 0], ["Cr", "1f", 0, 0.5, 0.5], ["Te", "2m", 0.2561, 0, 0.6784], ["Te", "2n", 0.237, 0.5, 0.1494]], "relaxed_in": "r²SCAN+rVV10", "before_relaxation": {"source": "a calculated one from the Alexandria database", "space_group": "P2/m", "cell": {"a": 5.907, "b": 3.811, "c": 6.583, "beta": 90.06}, "sites": [["Co", "1a", 0, 0, 0], ["Cr", "1f", 0, 0.5, 0.5], ["Te", "2m", 0.2543, 0, 0.6775], ["Te", "2n", 0.2359, 0.5, 0.1521]]}}, "notes_on_the_results": {"notes": ["Through its 6 Te, Co shares edges with 2 Co and 4 Cr. Through its 6 Te, Cr shares edges with 4 Co and 2 Cr.", "The strongest bonds, judged by their lengths, form layers, and the shortest contact between those is Te–Te at 3.61 Å.", "The formation energy is relative to ferromagnetic fcc Co (lower in r²SCAN+rVV10 than its usual form), antiferromagnetic bcc Cr and trigonal Te."]}, "run_times": {"relaxation_and_ground_state": ["The learned potential PET-OMat, first guess at the structure, which DFT may not use (6 atoms): 7 s on 4 vCPUs (AMD EPYC).", "r²SCAN+rVV10 single point, 2 runs (6 atoms): 11 s (60 k-points, spin-polarised) and 11 s (320 k-points, light settings) on 4 vCPUs (AMD EPYC).", "r²SCAN+rVV10 single point, 17 runs (spin-polarised, light settings): from 7 s (6 atoms, 320 k-points) to 25 s (6 atoms, 280 k-points) on 16 vCPUs, summing to 4.2 min.", "r²SCAN+rVV10 relaxation, 4 runs (spin-polarised): from 23 s (6 atoms, 280 k-points, 7 steps) to 40 s (6 atoms, 616 k-points, 6 steps) on 16 vCPUs (AMD EPYC), summing to 2.2 min.", "r²SCAN+rVV10 single point with band energies (12 atoms, 324 k-points, bands at 211 k-points, spin-polarised): 46 s on 16 vCPUs (AMD EPYC).", "r²SCAN+rVV10 single point with density of states (12 atoms, 72 k-points, 576-point k-mesh for the density of states, spin-polarised): 39 s on 16 vCPUs (AMD EPYC).", "r²SCAN+rVV10+SOC single point with density of states (12 atoms, 72 k-points, 576-point k-mesh for the density of states): 87 s on 16 vCPUs (AMD EPYC).", "Together these used 2.5 vCPU-hours."]}}